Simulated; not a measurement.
{"formula": "CsCrN2", "space_group": "Fd-3m", "property": "relaxed structure and formation energy", "method": {"name": "r²SCAN", "program": "dft", "known_error": "On magnetic metals in our tests, it missed measured formation enthalpies by 0.08 eV per atom and volumes by 2% on average. Its competing phases and elements may have used any of our builds. Put on one zero, their energies agreed within 0.13 meV per atom in nine of ten, but about one magnetic run in fifty ended in another state."}, "notes": ["A learned potential took the relaxation's first steps, and DFT finished it. No distortion of lower symmetry was looked for, except any that an order of spins or orbitals brings, so the crystal may be unstable against one.", "The hull is built from a list of measured and predicted phases of these elements, in the same method. Most of those were relaxed by a learned potential and then loosely by DFT, which in a few left the potential's cell as it was.", "In our tests the cohesive energies of 22 transition metals missed by 0.4 eV per atom on average, and a compound carries its elements' errors in proportion.", "The states at the Fermi level are averaged over about 0.1 eV.", "The formation energy is relative to bcc Cs, antiferromagnetic bcc Cr and N₂ molecules.", "Our list of phases has no other structure of this formula, so none was compared.", "r²SCAN can give a metal moments that are too large, or that the real one lacks, and can choose the wrong order."], "caution": "Some of these results are doubtful; see the notes after them.", "structure": {"origin_choice": 2, "cell": {"a": 8.196}, "sites": [["Cs", "8a", 0.125, 0.125, 0.125], ["Cr", "8b", 0.375, 0.375, 0.375], ["N", "16d", 0.5, 0.5, 0.5]], "relaxed_in": "r²SCAN", "before_relaxation": {"source": "a calculated one, made by putting other elements into a structure from the Materials Project or the Crystallography Open Database and relaxing it with the learned potential PET-OMat", "space_group": "Fd-3m", "origin_choice": 2, "cell": {"a": 8.244}, "sites": [["Cs", "8a", 0.125, 0.125, 0.125], ["Cr", "8b", 0.375, 0.375, 0.375], ["N", "16d", 0.5, 0.5, 0.5]]}}, "values": {"formation_energy_eV_per_atom": -0.568, "energy_above_hull_meV_per_atom": 0, "cohesive_energy_eV_per_atom": 4.01, "band_gap_eV": 0.0, "states_at_fermi_level_per_eV_per_atom": 0.25, "unenhanced_sommerfeld_coefficient_mJ_per_K2_per_mol_of_atoms": 0.59, "density_g_per_cm3": 5.14, "volume_Å3_per_atom": 17.2, "magnetic_order": "ferromagnetic", "kind_of_order_is_decided_in_this_method": true, "net_moment_μB_per_formula_unit": 0.99, "dimensions_of_bonding": 3, "is_polar": false, "nearest_neighbours_Å": {"Cr–N": 1.77, "Cs–N": 3.4}, "neighbours": {"Cs": "12 N at 3.40 Å", "Cr": "4 N at 1.77 Å [CrN₄ tetrahedron]", "N": "2 Cr at 1.77 Å (180° apart) and 6 Cs at 3.40 Å"}, "shortest_distances_of_other_pairs_Å": {"Cs–Cs": 3.55, "Cs–Cr": 3.55, "Cr–Cr": 3.55}, "lowest_mixture_of_other_formulas": [{"formula": "CrN", "space_group": "Fm-3m", "share_of_atoms": 0.5, "formation_energy_eV_per_atom": -0.862, "structure_is_from": "the Materials Project"}, {"formula": "CsN2", "space_group": "Immm", "share_of_atoms": 0.375, "formation_energy_eV_per_atom": -0.231, "structure_is_from": "our own calculations"}, {"formula": "Cs", "share_of_atoms": 0.125}], "energy_above_that_mixture_meV_per_atom": -51}, "notes_on_the_results": {"notes": ["Through its 4 N, Cr shares corners with 4 Cr (Cr–N–Cr 180°). That count leaves out Cs.", "The relaxed crystal is itself among the listed phases, one built by analogy with a form of CsVN₂.", "The Cr ions lie on a symmetry axis and, by a rough count from the net moment, may have their d level partly filled, and no run started from a Jahn–Teller distortion that alternates from ion to ion. So r²SCAN could have missed a gap that needs such a distortion, or an order of the orbitals or charges.", "Its electrons could fill whole bands, but these overlap the next by at least 1.10 eV.", "Without a U, r²SCAN may turn an insulating nitride with moments into a metal: in our tests HSE06 opened a gap of over 0.3 eV in 12 of 40 such metals."]}, "run_times": {"relaxation_and_ground_state": ["r²SCAN single point, 6 runs: from 5 s (8 atoms, 9×9×9 k-mesh) to 43 s (32 atoms, 108 k-points, spin-polarised, light settings) on 4 vCPUs, summing to 84 s.", "r²SCAN single point (32 atoms, 216 k-points, spin-polarised): 5 s on one H100 GPU.", "r²SCAN relaxation, 2 runs (8 atoms, 7×7×7 k-mesh, 4 steps): 5 s and 11 s (spin-polarised) on 4 vCPUs.", "r²SCAN relaxation (32 atoms, 80 k-points, spin-polarised, 5 steps): 4 s on one H100 GPU.", "r²SCAN single point, 8 runs (8 atoms, light settings): from 7 s (7×7×7 k-mesh) to 39 s (7×7×7 k-mesh, spin-polarised) on 4 vCPUs (Intel Xeon), summing to 2.6 min.", "r²SCAN single point, 7 runs (16 atoms, spin-polarised): from 10 s (256 k-points, light settings) to 17 s (392 k-points) on 16 vCPUs (Intel Xeon), summing to 87 s.", "r²SCAN relaxation, 2 runs (16 atoms, 196 k-points, spin-polarised, 5 steps): 25 to 27 s each on 16 vCPUs (Intel Xeon).", "r²SCAN single point with band energies (8 atoms, 864 k-points, bands at 72 k-points, spin-polarised): 11 s on 16 vCPUs (AMD EPYC).", "r²SCAN single point with band energies (8 atoms, 864 k-points, bands at 5 k-points, spin-polarised): 29 s on 4 vCPUs (Intel Xeon Platinum 8375C).", "Together these used 59 vCPU-minutes and 9 s of an H100."]}}